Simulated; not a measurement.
{"formula": "BaGe2S5", "space_group": "Fd-3m", "property": "infrared spectrum", "method": {"name": "r²SCAN+rVV10, from the harmonic vibrations at Γ and the Born charges, with the response to a field in r²SCAN", "program": "dft", "known_error": "In our tests of r²SCAN on 200 measured infrared and Raman lines of 41 crystals, half of the frequencies were within 1.6% and nine in ten within 7%, soft ones worst, but no intensity was compared with a measurement."}, "notes": ["The lines are at their harmonic, transverse frequencies, and a negative one is imaginary. Stability away from Γ wasn't calculated. Intensities are areas, averaged over directions and for a mole of the formula as it's written. A relative one has the largest as 100, and is null where symmetry forbids the line. Only the main shares of the kinetic energy are given. A line with no motion named may still stretch bonds.", "The remaining notes are on the crystal's structure and ground state.", "The gap in r²SCAN+rVV10 is typically 20 to 30% too narrow, by our tests."], "structure": {"origin_choice": 2, "cell": {"a": 14.936}, "sites": [["Ba", "16c", 0, 0, 0], ["Ge", "32e", 0.2913, 0.2913, 0.2913], ["S", "32e", 0.2083, 0.2083, 0.2083], ["S", "48f", 0.4501, 0.125, 0.125]], "relaxed_in": "r²SCAN+rVV10", "starting_structure": "a measured one from the Crystallography Open Database"}, "values": {"infrared_active_lines": 8, "strongest_line_cm-1": null, "as_calculated_for_the_unstable_structure": {"strongest_line_cm-1": 398, "its_intensity_km_per_mol": 1140, "total_intensity_km_per_mol": 2083, "highest_polar_longitudinal_frequency_cm-1": 451, "lines": [{"frequency_cm-1": -27, "symmetry": "T2u", "relative_intensity": null, "raman_active": false, "kinetic_energy": "Ba 68%, S 22%"}, {"frequency_cm-1": 38, "symmetry": "Eu", "relative_intensity": null, "raman_active": false, "kinetic_energy": "Ba 94%"}, {"frequency_cm-1": 57, "symmetry": "T2g", "relative_intensity": null, "raman_active": true, "kinetic_energy": "Ge 51%, S 49%", "motion": "shifts Ge₄S₁₀ groups"}, {"frequency_cm-1": 57, "symmetry": "T1u", "relative_intensity": 16, "raman_active": false, "kinetic_energy": "Ba 60%, S 26%"}, {"frequency_cm-1": 62, "symmetry": "T1g", "relative_intensity": null, "raman_active": false, "kinetic_energy": "S 72%, Ge 28%", "motion": "turns Ge₄S₁₀ groups"}, {"frequency_cm-1": 71, "symmetry": "T1u", "relative_intensity": 3, "raman_active": false, "kinetic_energy": "Ba 88%"}, {"frequency_cm-1": 73, "symmetry": "T2u", "relative_intensity": null, "raman_active": false, "kinetic_energy": "S 46%, Ge 29%, Ba 25%"}, {"frequency_cm-1": 95, "symmetry": "T1g", "relative_intensity": null, "raman_active": false, "kinetic_energy": "S 67%, Ge 33%", "motion": "bends Ge₄S₁₀ groups"}, {"frequency_cm-1": 106, "symmetry": "Eg", "relative_intensity": null, "raman_active": true, "kinetic_energy": "Ge 58%, S 42%", "motion": "bends Ge₄S₁₀ groups"}, {"frequency_cm-1": 107, "symmetry": "A2u", "relative_intensity": null, "raman_active": false, "kinetic_energy": "Ba 94%"}, {"frequency_cm-1": 107, "symmetry": "T2u", "relative_intensity": null, "raman_active": false, "kinetic_energy": "S 75%, Ge 22%", "motion": "bends Ge₄S₁₀ groups"}, {"frequency_cm-1": 108, "symmetry": "Eu", "relative_intensity": null, "raman_active": false, "kinetic_energy": "Ge 55%, S 44%", "motion": "bends Ge₄S₁₀ groups"}, {"frequency_cm-1": 139, "symmetry": "T1u", "relative_intensity": 4, "raman_active": false, "kinetic_energy": "S 58%, Ge 36%", "motion": "bends Ge₄S₁₀ groups"}, {"frequency_cm-1": 140, "symmetry": "T2g", "relative_intensity": null, "raman_active": true, "kinetic_energy": "S 63%, Ge 37%", "motion": "bends Ge₄S₁₀ groups"}, {"frequency_cm-1": 167, "symmetry": "T2u", "relative_intensity": null, "raman_active": false, "kinetic_energy": "S 80%, Ge 16%", "motion": "bends Ge₄S₁₀ groups"}, {"frequency_cm-1": 171, "symmetry": "T1g", "relative_intensity": null, "raman_active": false, "kinetic_energy": "S 84%, Ge 16%", "motion": "bends Ge₄S₁₀ groups"}, {"frequency_cm-1": 173, "symmetry": "Eu", "relative_intensity": null, "raman_active": false, "kinetic_energy": "S 95%", "motion": "bends Ge₄S₁₀ groups"}, {"frequency_cm-1": 176, "symmetry": "T1u", "relative_intensity": 2, "raman_active": false, "kinetic_energy": "S 59%, Ge 36%", "motion": "bends Ge₄S₁₀ groups"}, {"frequency_cm-1": 181, "symmetry": "Eg", "relative_intensity": null, "raman_active": true, "kinetic_energy": "S 100%", "motion": "bends Ge₄S₁₀ groups"}, {"frequency_cm-1": 181, "symmetry": "T2g", "relative_intensity": null, "raman_active": true, "kinetic_energy": "S 72%, Ge 28%", "motion": "bends Ge₄S₁₀ groups"}, {"frequency_cm-1": 188, "symmetry": "T1u", "relative_intensity": 24, "raman_active": false, "kinetic_energy": "S 81%", "motion": "bends Ge₄S₁₀ groups"}, {"frequency_cm-1": 194, "symmetry": "T2g", "relative_intensity": null, "raman_active": true, "kinetic_energy": "S 86%", "motion": "bends Ge₄S₁₀ groups"}, {"frequency_cm-1": 201, "symmetry": "A1g", "relative_intensity": null, "raman_active": true, "kinetic_energy": "Ge 70%, S 30%", "motion": "bends Ge₄S₁₀ groups"}, {"frequency_cm-1": 214, "symmetry": "A2u", "relative_intensity": null, "raman_active": false, "kinetic_energy": "Ge 64%, S 30%", "motion": "bends Ge₄S₁₀ groups"}, {"frequency_cm-1": 348, "symmetry": "T1u", "relative_intensity": 4, "raman_active": false, "kinetic_energy": "S 92%", "motion": "stretches Ge–S"}, {"frequency_cm-1": 349, "symmetry": "A1g", "relative_intensity": null, "raman_active": true, "kinetic_energy": "S 99%", "motion": "stretches Ge–S symmetrically"}, {"frequency_cm-1": 349, "symmetry": "A2u", "relative_intensity": null, "raman_active": false, "kinetic_energy": "S 99%", "motion": "stretches Ge–S symmetrically"}, {"frequency_cm-1": 355, "symmetry": "T2g", "relative_intensity": null, "raman_active": true, "kinetic_energy": "S 91%", "motion": "stretches Ge–S"}, {"frequency_cm-1": 366, "symmetry": "T1g", "relative_intensity": null, "raman_active": false, "kinetic_energy": "S 77%, Ge 23%", "motion": "stretches Ge–S antisymmetrically"}, {"frequency_cm-1": 369, "symmetry": "T2u", "relative_intensity": null, "raman_active": false, "kinetic_energy": "S 77%, Ge 23%", "motion": "stretches Ge–S antisymmetrically"}, {"frequency_cm-1": 382, "symmetry": "Eg", "relative_intensity": null, "raman_active": true, "kinetic_energy": "S 58%, Ge 42%", "motion": "stretches Ge–S"}, {"frequency_cm-1": 393, "symmetry": "T2g", "relative_intensity": null, "raman_active": true, "kinetic_energy": "S 67%, Ge 33%", "motion": "stretches Ge–S"}, {"frequency_cm-1": 396, "symmetry": "Eu", "relative_intensity": null, "raman_active": false, "kinetic_energy": "S 56%, Ge 44%", "motion": "stretches Ge–S"}, {"frequency_cm-1": 398, "symmetry": "T1u", "relative_intensity": 100, "raman_active": false, "kinetic_energy": "S 66%, Ge 34%", "motion": "stretches Ge–S"}, {"frequency_cm-1": 438, "symmetry": "T1u", "relative_intensity": 30, "raman_active": false, "kinetic_energy": "S 73%, Ge 27%", "motion": "stretches Ge–S"}, {"frequency_cm-1": 443, "symmetry": "T2g", "relative_intensity": null, "raman_active": true, "kinetic_energy": "S 71%, Ge 29%", "motion": "stretches Ge–S"}, {"frequency_cm-1": 461, "symmetry": "A2u", "relative_intensity": null, "raman_active": false, "kinetic_energy": "S 69%, Ge 31%", "motion": "stretches Ge–S"}, {"frequency_cm-1": 468, "symmetry": "A1g", "relative_intensity": null, "raman_active": true, "kinetic_energy": "S 71%, Ge 29%", "motion": "stretches Ge–S"}]}}, "ground_state": {"method": "r²SCAN+rVV10", "program": "dft", "energy_above_hull_meV_per_atom": 0, "magnetic_order": "none"}, "notes_on_the_results": {"notes": ["By symmetry, the optical modes are 3A1g + 3Eg + 7T2g, seen in Raman spectra alone; 8T1u, seen in infrared spectra alone; and 4A2u + 4Eu + 4T1g + 5T2u, seen in neither.", "No line or strength counts as a value, since the structure is unstable.", "The Born charges, as means over directions and each element's atoms, are 3.12 for Ba, 2.45 for Ge and −1.61 for S. A flat surface's strongest phonon polariton, at which the permittivity is −1, lies at 448 cm⁻¹.", "An imaginary frequency means that in r²SCAN+rVV10 the crystal would distort along that vibration. Moving the atoms along the vibration at 27i cm⁻¹ would lower the space group to I-42d, R32 or Ima2, or further, depending on how its components are combined."]}, "run_times": {"this_property": ["r²SCAN+rVV10 finite-difference Γ-point phonons with their ground state (32 atoms, 3×3×3 k-mesh): 1.9 min on 16 vCPUs (AMD EPYC).", "r²SCAN DFPT permittivity and Born charges with their ground state (32 atoms, 3×3×3 k-mesh, 3×3×3 k-mesh for the density and further k-points of its own for the field's response): 44 s on 16 vCPUs (AMD EPYC).", "Together these used 42 vCPU-minutes."]}}